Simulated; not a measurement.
{"property": "capture of carriers at a defect's level", "host": "4H-SiC", "formula": "SiC", "space_group": "P6_3mc", "defect": "P on a site of Si next to vanadium (V, which isn't a vacancy) on a site of Si", "symbol": "P_Si–V_Si", "level": "(+1/0)", "lies_on": "the quasi-cubic site of Si and the quasi-cubic site of Si", "series": ["Capture at the levels of P_Si–V_Si in 4H-SiC", "Capture at the (+1/0) level of P_Si in 4H-SiC, alone and with a neighbouring defect", "Capture at the (+1/0) level of V_Si in 4H-SiC, alone and with a neighbouring defect"], "method": "Every value is calculated by DFT, and not measured, in our plane-wave PAW DFT code. Each is under its method's name: the screened hybrid HSE06; DD-r²SCAN, which is r²SCAN with a share of 1/ε∞ = 0.151 of unscreened exact exchange; the middle-range hybrid HISS; or plain r²SCAN, whose gap is too narrow. The cell has 160 sites, on r²SCAN's lattice, with a shifted 2×2×2 k-mesh and smooth cutoffs centred on 390 eV (HSE06, DD-r²SCAN, HISS and r²SCAN). Each charge's start came from a search of many sites, shapes and spins in r²SCAN and HSE06, on an earlier build. HSE06 relaxed those starts. To find two states that a downhill path joins, one charge's structure is then given the other charge and relaxed. Each method relaxed both states at those spins, and followed each along the line through the minima, with closed shells kept unpolarised. Lower electronic states were searched for at both minima's structures, and not at the other points. The points take a looser SCF tolerance than the default, which moved a test's energy by under 0.2 meV. Where the carrier leaves its orbital on the defect, the difference of the two curves is extended as a straight line. Levels have Kumagai and Oba's correction (Phys. Rev. B 89, 195205), and count from that method's own band edges. The ions beyond the cell are added, as a second vibration that a point charge displaces, to the relaxation energies, Huang–Rhys factors, light, barriers and cross-sections. Cross-sections follow Alkauskas, Yan and Van de Walle (Phys. Rev. B 90, 075202), on each method's anharmonic curves. All take HSE06's electron–phonon coupling with the bands within 26 meV of the edge, uncorrected for the cell's charge, and a point charge's Sommerfeld factor at HSE06's harmonic mean mass. That analysis is by our own code. There is no spin–orbit coupling, dispersion term, vibrational entropy or narrowing of the gap by vibrations.", "lab_check": {"result": "This kind missed most of the marks that were set before it was compared with measurements. Only its levels passed. The figures are HSE06's, mostly for Si, Ge and GaN, and no gate oxide or silicon nitride was checked.", "levels": "Passed in HSE06 and DD-r²SCAN, and missed in the other two. 55 of 57 were found, and missed by 0.13 eV on average (10% of the gap), and by up to 0.67. DD-r²SCAN's missed by 0.13, HISS's by 0.18 and r²SCAN's by 0.28. Differences within a host missed by 0.14 eV, which is 90% of their mean size, though those over 0.2 eV had the right sign in 93% of pairs. The only three in oxides (Ga₂O₃ and ZnO) were all about 0.4 eV too shallow (34 to 71% of their depth). HSE06's gaps of GaN and AlN are 8% too narrow, and the other hybrids' 5 to 16% too wide. Oxides' gaps may be further off.", "relaxation_energies": "Missed. 20 were too large by 0.17 eV on average (53% of the measured mean), as an offset and not a factor, and the other hybrids' were larger still. In GaN about 0.07 eV of that comes from how the measured ones are defined. Changes within a host were good to 28%, and those over 0.1 eV had the right sign in 96% of pairs. Ten phonon energies were 37% too low, largely as they leave out the ions beyond the cell.", "light": "Missed. All 16 energies were too low, by 0.45 eV on average (17%; DD-r²SCAN's missed by 12% and HISS's by 11%) and by up to 1.3 in ZnO, though changes over 0.2 eV within a host all had the right sign. Ten widths in GaN were within 11% on average, but their order was unreliable.", "cross_sections": "Missed badly. 30 of 44 got a value. The 16 that release under three times their relaxation energy were off by a median factor of 10, and by up to 10⁵. The other 14 were off by a median factor of about 6,000, and by up to 10¹⁰ or more, nearly all too low, as were all 7 at attractive centres.", "barriers": "Missed. The cross-sections' own had a value for only 11, which missed by 0.02 eV on average, or as much as their size. Of the 16 classical barriers on the curves, 8 were under 0.1 eV, and the rest were 0.12 to 2.3 eV. So a high barrier or a small cross-section here doesn't show that the real capture is slow."}, "known_error": "A random sample, of 69 levels of 25 defects, was repeated in HSE06 in a cell about twice as large, at one k-point. In gaps over 2 eV the levels moved by 0.3% of the gap on average, the relaxation energies by 1.5% of their mean and the barriers by 5% of theirs. In narrower gaps those were 1.3%, 7% and 27%, the last mostly in a few cases. Cross-sections typically moved under twofold, but at worst by over 10⁵ (in Ge). By the later, fuller set of those repeats, about one in nine distances between the minima, and one in seven Huang–Rhys factors, moved by 10% or more. Searching 26 crossings in all coordinates changed their barriers by about 20% of their mean, and lowered 5 by over 0.1 eV. In a small cell, VASP's HSE06 repeated 172 sums of the two relaxation energies to 0.3% of their mean in the wider gaps, and to 0.5% in the narrower. In one more it ended in another electronic state, and was 55% higher. A barrier that rests on an extended curve is rough. Searching 61 defects again, with three times the random moves, found a lower state at 7 of their 183 stable charges (4%).", "definitions": "Q is the mass-weighted distance along the straight line from the higher charge's minimum (x = 0) to the lower's (x = 1). A charge's relaxation energy is its energy at the other's structure above its own minimum. Its phonon energy is from the cell's curvature along Q about that minimum, and its Huang–Rhys factor counts the phonons in its relaxation. A barrier on the curves is the least classical energy at which the two states meet, with the carrier at its band's edge. Tunnelling or a crossing off the line can make a real activation energy far lower, and a repulsive centre's field adds to it. Marcus's is (released − λ)²/4λ, for the mean relaxation energy λ, where the two are within twofold. A capture is inverted if it releases more than the final charge's relaxation energy. Light's energies are vertical ones, between the level and that band's edge. They're given where they lie in the gap and both charges keep the carrier on the defect, and don't show that it glows. A width is at half height, for a Gaussian. It takes one vibration along the line for all those in the cell, and so is narrower than they would give wherever soft and stiff ones both take part. A cross-section is for direct capture by many phonons alone, into one final structure, and is the coefficient over √(3kT/m), with the density-of-states mass. It leaves out capture through excited or hydrogen-like states, other vibrations, Auger capture and light, so a real one can be far larger. The carrier is taken to be in its band, though many oxides trap holes by themselves. A host's atom between the sites, with an empty site beside it, has sometimes just swung aside by about 1 Å, with its bonds whole. A small v is a vacancy.", "band_gap_eV": {"HSE06": 3.14, "DD-r²SCAN": 3.5, "HISS": 3.68, "r²SCAN": 2.61}, "level_above_valence_band_eV": {"HSE06": 1.5, "DD-r²SCAN": 1.58, "HISS": 1.51, "r²SCAN": 1.3}, "distance_between_the_minima_u½Å": {"HSE06": 0.62, "DD-r²SCAN": 0.62, "HISS": 0.65, "r²SCAN": 0.58}, "longest_move_of_an_atom_Å": {"HSE06": 0.07, "DD-r²SCAN": 0.07, "HISS": 0.07, "r²SCAN": 0.06}, "part_of_each_relaxation_energy_from_ions_beyond_the_cell_eV": 0.09, "states": [{"charge": 1, "net_spin_μB": 1, "structure_in_HSE06": "One P lies on a 4-fold site of Si, with 4 C at 1.79 to 1.82 Å. One V lies on a 4-fold site of Si, with 4 C at 1.95 to 2.00 Å. Those two atoms are 3.12 Å apart.", "relaxation_energy_eV": {"HSE06": 0.38, "DD-r²SCAN": 0.38, "HISS": 0.43, "r²SCAN": 0.33}, "phonon_energy_meV": {"HSE06": 80, "DD-r²SCAN": 81, "HISS": 83, "r²SCAN": 78}, "Huang_Rhys_factor": {"HSE06": 4.3, "DD-r²SCAN": 4.3, "HISS": 4.8, "r²SCAN": 3.8}}, {"charge": 0, "net_spin_μB": 2, "structure_in_HSE06": "One P lies on a 4-fold site of Si, with 4 C at 1.76 to 1.83 Å. One V lies on a 4-fold site of Si, with 4 C at 2.01 to 2.06 Å. Those two atoms are 3.11 Å apart.", "relaxation_energy_eV": {"HSE06": 0.38, "DD-r²SCAN": 0.38, "HISS": 0.43, "r²SCAN": 0.33}, "phonon_energy_meV": {"HSE06": 78, "DD-r²SCAN": 79, "HISS": 81, "r²SCAN": 77}, "Huang_Rhys_factor": {"HSE06": 4.4, "DD-r²SCAN": 4.4, "HISS": 4.9, "r²SCAN": 3.8}}], "electron_capture": {"reaction": "P_Si–V_Si(+1) + e⁻ → P_Si–V_Si(0)", "centre": "attractive", "energy_released_eV": {"HSE06": 1.64, "DD-r²SCAN": 1.93, "HISS": 2.17, "r²SCAN": 1.3}, "Marcus's_barrier_eV": {"HSE06": 1.06, "DD-r²SCAN": 1.58, "HISS": 1.76, "r²SCAN": 0.73}, "emitted_light_eV": {"HSE06": 1.26, "DD-r²SCAN": 1.55, "HISS": 1.74, "r²SCAN": 0.98}, "its_width_at_0_K_eV": {"HSE06": 0.43, "DD-r²SCAN": 0.43, "HISS": 0.47, "r²SCAN": 0.4}, "absorbed_light_that_frees_the_carrier_eV": {"HSE06": 2.02, "DD-r²SCAN": 2.31, "HISS": 2.6, "r²SCAN": 1.63}, "doubts_on_the_cross_section": "In HSE06 the capture releases over three times its relaxation energy, where one vibration gives far too little, and other routes usually take over. An attractive centre often captures much faster through its hydrogen-like states.", "direct_multiphonon_cross_section_at_300_K_cm²": {"HSE06": 2.9e-20, "DD-r²SCAN": 3.4e-22, "HISS": 6.8e-23, "r²SCAN": 7.3e-19}, "its_range_among_the_hybrids_in_decades": 2.6, "in_HSE06": {"coupling_eV_per_u½Å": 0.02, "coupling_taken_at": "P_Si–V_Si(0)", "Sommerfeld_factor_at_300_K": 9.5, "coefficient_at_300_K_cm³_per_s": 5.7e-13, "cross_section_cm²": {"150 K": 4.2e-20, "450 K": 3.9e-20}, "its_activation_energy_near_300_K_eV": 0.0}}, "hole_capture": {"reaction": "P_Si–V_Si(0) + h⁺ → P_Si–V_Si(+1)", "centre": "neutral", "energy_released_eV": {"HSE06": 1.5, "DD-r²SCAN": 1.58, "HISS": 1.51, "r²SCAN": 1.3}, "Marcus's_barrier_eV": {"HSE06": 0.84, "DD-r²SCAN": 0.94, "HISS": 0.68, "r²SCAN": 0.73}, "emitted_light_eV": {"HSE06": 1.12, "DD-r²SCAN": 1.2, "HISS": 1.08, "r²SCAN": 0.98}, "its_width_at_0_K_eV": {"HSE06": 0.43, "DD-r²SCAN": 0.43, "HISS": 0.45, "r²SCAN": 0.4}, "absorbed_light_that_frees_the_carrier_eV": {"HSE06": 1.88, "DD-r²SCAN": 1.95, "HISS": 1.94, "r²SCAN": 1.63}, "doubts_on_the_cross_section": "In HSE06 the capture releases over three times its relaxation energy, where one vibration gives far too little, and other routes usually take over.", "direct_multiphonon_cross_section_at_300_K_cm²": {"HSE06": 3.9e-21, "DD-r²SCAN": 1.4e-21, "HISS": 1.3e-20, "r²SCAN": 1.6e-20}, "its_range_among_the_hybrids_in_decades": 1.0, "in_HSE06": {"coupling_eV_per_u½Å": 0.0058, "coupling_taken_at": "P_Si–V_Si(+1)", "Sommerfeld_factor_at_300_K": 1.0, "coefficient_at_300_K_cm³_per_s": 3.6e-14, "cross_section_cm²": {"150 K": 4.1e-21, "450 K": 6.2e-21}, "its_activation_energy_near_300_K_eV": 0.01}}, "agreement_between_methods": {"the_level_lies": {"in the gap's lower half": "HSE06, DD-r²SCAN and HISS", "in the gap's upper half": "r²SCAN"}, "the_lower_barrier_on_the_curves_is": {"the hole's": "HSE06, DD-r²SCAN, HISS and r²SCAN"}, "the_electron's_capture_is": {"inverted": "HSE06, DD-r²SCAN, HISS and r²SCAN"}, "the_hole's_capture_is": {"inverted": "HSE06, DD-r²SCAN, HISS and r²SCAN"}, "range_of_λ_among_the_hybrids_as_percent_of_its_mean": 13}, "atoms_in_HSE06": {"orbital_that_takes_the_carrier": "By Löwdin's projections at x = 0.5 and one k-point, which can make like atoms differ, it has 84% on V1 (mostly d), and 1% on the half of the atoms that is furthest from the defect.", "bonds_and_near_distances_that_change_most_Å_from_+1_to_0": ["C7–V1 1.976 → 2.041", "C6–V1 1.951 → 2.012", "C5–V1 1.950 → 2.009", "C1–V1 1.999 → 2.058", "Si1–C6 1.888 → 1.846", "Si2–C5 1.880 → 1.843"], "columns": "atom | place at x = 0, in Å from the defect's middle | move to x = 1, in Å | moments at x = 0 and 1, in μB | Bader charges likewise", "nearest_atoms": ["P1 | 0.78 1.35 0.02 | 0.01 -0.02 -0.01 | 0.01 0.01 | 2.58 2.59", "V1 | -0.78 -1.35 -0.02 | 0.00 0.00 -0.01 | 0.95 1.76 | 1.68 1.53", "C1 | 0.83 -0.32 -0.60 | 0.06 0.01 -0.02 | 0.00 0.02 | -2.40 -2.52", "C2 | 2.26 2.21 -0.58 | 0.01 0.01 0.00 | 0.00 0.00 | -2.62 -2.63", "C3 | -0.72 2.19 -0.58 | 0.00 -0.01 0.00 | 0.00 0.00 | -2.60 -2.60", "C4 | 0.77 1.33 1.85 | 0.00 0.00 0.00 | 0.00 0.00 | -2.61 -2.61", "C5 | -2.38 -0.42 -0.64 | -0.06 0.03 -0.01 | 0.00 0.01 | -2.55 -2.68", "C6 | -0.79 -3.21 -0.61 | 0.01 -0.06 -0.04 | -0.01 0.01 | -2.55 -2.68", "C7 | -0.77 -1.36 1.95 | -0.01 0.01 0.05 | 0.00 0.01 | -2.56 -2.68", "Si1 | -0.78 -3.14 -2.50 | 0.00 -0.01 0.01 | 0.00 0.01 | 2.85 2.86", "Si2 | -3.88 -1.35 0.03 | 0.00 0.01 -0.01 | 0.00 0.01 | 2.86 2.87"]}, "curves_in_HSE06": {"columns": "x | Q in u½Å | the cell's energy in eV above its own minimum, of P_Si–V_Si(+1) | of P_Si–V_Si(0). Brackets mark a point that the curve leaves out, as one charge's electrons are changing their state there or before it, and a dash one that wasn't obtained.", "points": ["-2.84 | -1.76 | 2.609 | 4.341", "-2.11 | -1.31 | 1.408 | 2.836", "-1.40 | -0.87 | 0.608 | 1.681", "-0.69 | -0.43 | 0.144 | 0.827", "0.00 | 0.00 | 0.000 | 0.287", "0.25 | 0.16 | 0.018 | 0.161", "0.50 | 0.31 | 0.073 | 0.071", "0.75 | 0.47 | 0.164 | 0.018", "1.00 | 0.62 | 0.289 | 0.000", "1.70 | 1.06 | 0.817 | 0.138", "2.46 | 1.53 | 1.676 | 0.596", "3.25 | 2.02 | 2.853 | 1.395", "4.09 | 2.54 | (4.361) | 2.593"]}, "host_crystal": {"primitive_cell_Å": ["3.0779 0.0000 0.0000", "-1.5390 2.6655 0.0000", "0.0000 0.0000 10.0772"], "supercell_matrix": [[0, 4, 0], [2, -1, -1], [-5, -2, 0]], "nearest_image_Å": 12.3, "means_over_directions_in_r²SCAN": {"optical_permittivity": 6.64, "static_permittivity": 10.0, "mean_longitudinal_optical_phonon_meV": 121}, "masses_of_one_band_and_valley_in_HSE06": {"electron": {"density_of_states": 0.35, "harmonic_mean": 0.34}, "hole": {"density_of_states": 1.6, "harmonic_mean": 0.68}}}, "run_times": ["HSE06 relaxation and search for lower electronic states in our DFT code, 3 runs (160 atoms): 40 to 46 s each on one H100.", "HSE06 in our DFT code: both charges' relaxations, the points of both curves, and the searches for lower electronic states (160 atoms): 305 s on one H100.", "HSE06 relaxation of the perfect supercell, and band edges in the primitive cell, in our DFT code (160 atoms): 12 s on one H200.", "HSE06 electron–phonon couplings with the band edges in our DFT code (160 atoms): 152 s on one H100.", "DD-r²SCAN in our DFT code: both charges' relaxations, the points of both curves, and the searches for lower electronic states (160 atoms): 317 s on one H100.", "DD-r²SCAN relaxation of the perfect supercell, and band edges in the primitive cell, in our DFT code (160 atoms): 15 s on one H100.", "HISS in our DFT code: both charges' relaxations, the points of both curves, and the searches for lower electronic states (160 atoms): 346 s on one H100.", "HISS relaxation of the perfect supercell, and band edges in the primitive cell, in our DFT code (160 atoms): 33 s on one H200.", "r²SCAN in our DFT code: both charges' relaxations, the points of both curves, and the searches for lower electronic states (160 atoms): 1,223 s on 32 vCPUs (AMD EPYC 9755).", "r²SCAN relaxation of the perfect supercell, and band edges in the primitive cell, in our DFT code (160 atoms): 17 s on 32 vCPUs (AMD EPYC)."]}